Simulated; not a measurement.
{"formula": "Na2CaThSe4", "space_group": "P2/m", "property": "orbital make-up of the electronic states", "method": {"name": "r²SCAN+rVV10, with Löwdin's projections of the states", "program": "our DFT code", "known_error": "In our tests on 61 crystals, our DFT code and VASP agreed within 0.05 eV on a centre and 1 point on a share nine times in ten, but another choice of orbitals often changes a share by 10 to 60% of itself, and typically moves a centre by 0.1 eV, or by 0.3 for an early metal's d and 0.7 for a metal's p."}, "notes": ["Our DFT code projects the states on free atoms' orbitals, made orthogonal by Löwdin's method, and our own script averages over energy, so counts and shares are approximate.", "A shell's centre is the mean energy of the middle 80% of its filled states, over all its element's atoms, and its marks are the means around their 10% and 90% points. Its count includes its share of the bonds, so a formally empty shell has one too.", "Energies are from the valence-band top, and states are counted down to −12 eV, or −17 for Th 6d and Se 4p. A shell may have gaps between its marks, so its centre is a mean and needn't be a level. Weight in a distant band can pull a mark far out, and the centre too.", "The shares of the highest filled and the lowest empty state are means over any states that are degenerate with them. Those within 0.3 eV can differ, since a flatter band nearby can outweigh that state.", "In reality the 5f states of Th are much changed by spin–orbit coupling and by correlation, which are left out, so their figures are only a rough guide.", "The rest of the states lies in shells that aren't named, such as most elements' outer s, or in no orbital, as between the atoms. Most metals' empty p shells aren't projected on, so their neighbours' counts and shares take in part of that weight.", "The empty d shell of Ca is projected on for the shares, and not for the counts.", "The d shells of Ca and Th are wide enough to take in part of the neighbours' states, so their weight in the filled states can be too high.", "The f shell of Th is empty in the free atom, so its count is mixed in from other states, and its weight in the filled states depends much on the projection.", "r²SCAN puts the empty f levels of Th too low, so their share of the lowest empty states can be too high.", "These states are calculated without spin–orbit coupling, which would split Se 4p, Th 5f and Th 6d.", "The remaining notes are on the crystal's structure and ground state.", "The gap in r²SCAN+rVV10 is typically 20 to 30% too narrow, by our tests."], "values": {"filled_shells": {"Th 6d": {"electrons_per_atom": 2.3, "centre_eV": null, "lower_mark_eV": null, "upper_mark_eV": -1.1}, "Th 5f": {"electrons_per_atom": 0.6, "centre_eV": -0.92, "lower_mark_eV": -3.7, "upper_mark_eV": -0.3}, "Se 4p": {"electrons_per_atom": 4.9, "centre_eV": -1.33, "lower_mark_eV": -2.6, "upper_mark_eV": -0.4}}, "shares_within_0.3_eV_of_the_valence_band_top_percent": {"Se 4p": 90, "Th 5f": 5, "Ca 3d": 2, "Th 6d": 1, "the rest": 2}, "shares_within_0.3_eV_of_the_conduction_band_bottom_percent": {"Th 6d": 71, "Se 4p": 9, "Th 5f": 6, "Ca 3d": 4, "the rest": 10}, "shares_of_the_highest_filled_state_percent": {"Se 4p": 92, "Th 5f": 5, "Th 6d": 1, "the rest": 1}, "shares_of_the_lowest_empty_state_percent": {"Th 6d": 74, "Se 4p": 8, "Ca 3d": 7, "the rest": 10}}, "structure": {"cell": {"a": 7.284, "b": 4.262, "c": 7.259, "beta": 109.34}, "sites": [["Na", "1a", 0, 0, 0], ["Na", "1e", 0.5, 0.5, 0], ["Ca", "1f", 0, 0.5, 0.5], ["Th", "1g", 0.5, 0, 0.5], ["Se", "2m", 0.2513, 0, 0.7356], ["Se", "2n", 0.2588, 0.5, 0.261]], "relaxed_in": "r²SCAN+rVV10", "starting_structure": "a calculated one from the Alexandria database"}, "ground_state": {"method": "r²SCAN+rVV10", "program": "our DFT code", "energy_above_hull_meV_per_atom": 12, "magnetic_order": "none"}, "notes_on_the_results": {"notes": ["Part of Th 6d lies far down, among the s bands, which pull its lower mark down to −11.2 eV, and can pull its centre too, which comes out at −2.93 eV, so neither is given as a value."]}, "run_times": {"this_property": ["Our DFT code, r²SCAN+rVV10 single point with density of states, 2 runs (8 atoms, 96 k-points, 832-point k-mesh for the density of states): 21 to 26 s each on 16 vCPUs (Intel Xeon).", "Of these, the runs added for the analysis of the shells (methods run: r²SCAN+rVV10) used 5.6 vCPU-minutes.", "Of these, the runs added for the analysis of the band edges (methods run: r²SCAN+rVV10) used 6.9 vCPU-minutes.", "A calculation may also rest on runs that weren't added for it."]}}